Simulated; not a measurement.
{"formula": "K2MoOCl5", "space_group": "Pnma", "property": "effective masses", "method": {"name": "r²SCAN+U+rVV10 without spin–orbit coupling or phonons, as the bare bands' conductivity masses, averaged over each edge's carriers at 300 K", "program": "The DFT code and BoltzTraP2 26.3.1"}, "notes": ["A carrier's mass is the harmonic mean over directions.", "The distance to the next band is the least at one k-point, among the states within 0.1 eV of the edge.", "The moments are held in their order, which a real crystal may have lost at 300 K. Another order, even of nearly the same energy, can halve or double a heavy mass.", "Values are capped at 50 mₑ. A heavier mass is only rough, and the interpolation's noise can make it far too light.", "These masses can depend strongly on the U, and with the same U two codes differed by a quarter in one of our tests. Real carriers in such a crystal may hop as small polarons, which are left out.", "Coordinates of k are in the reciprocal axes of the conventional cell.", "The remaining notes are on the crystal's structure and ground state.", "r²SCAN+U+rVV10 can choose the wrong magnetic order, or give one to a crystal that really has none.", "A U can give moments to a compound with one d electron that really has none, as it does the metal SrVO₃, and VO₂, whose ions really pair."], "caution": "Some of these results are doubtful; see the notes after them.", "structure": {"cell": {"a": 13.173, "b": 9.821, "c": 6.765}, "sites": [["K", "8d", 0.1432, 0.0019, 0.1749], ["Mo", "4c", 0.4053, 0.25, 0.1733], ["O", "4c", 0.5034, 0.25, 0.0189], ["Cl", "4c", 0.2487, 0.25, 0.4078], ["Cl", "4c", 0.2753, 0.25, 0.923], ["Cl", "4c", 0.5003, 0.25, 0.4792], ["Cl", "8d", 0.1071, 0.5056, 0.6936]], "relaxed_in": "r²SCAN+U+rVV10 (U = 2.7 eV on Mo)", "starting_structure": "a measured one from the Crystallography Open Database"}, "values": {"electron_mass_mₑ": 13, "electron_masses_by_direction_mₑ": {"along b": 7.1, "along c": 13, "along a": "over 50"}, "electron_density_of_states_mass_mₑ": 15, "effective_density_of_conduction_states_at_300_K_per_cm3": 1.5e+21, "conduction_bottom_at": "Γ", "distance_to_the_next_conduction_band_of_its_spin_eV": 0.0, "hole_mass_mₑ": 31, "hole_masses_by_direction_mₑ": {"along c": 14, "along b": 43, "along a": "over 50"}, "hole_density_of_states_mass_mₑ": 15, "effective_density_of_valence_states_at_300_K_per_cm3": 1.5e+21, "valence_top_at": "near k = (0, 0.29, 0)", "distance_to_the_next_valence_band_of_its_spin_eV": 0.0}, "ground_state": {"method": "r²SCAN+U+rVV10", "program": "dft", "energy_above_hull_meV_per_atom": 0, "magnetic_order": "antiferromagnetic"}, "notes_on_the_results": {"notes": ["Electrons, whose edge lies at Γ: 7.08 mₑ along b, 12.7 along c and 63 along a, with a harmonic mean of 12.7. Their density-of-states mass, with all bands and valleys, is 15.0 mₑ. At the edge's own wavevector, the next band of its spin lies 0.02 eV higher. Among the states within 0.1 eV of the edge, that vertical distance falls to zero.", "Holes, whose edge lies at a point near k = (0, 0.29, 0): 14.2 mₑ along c, 43.0 along b and 530 along a, with a harmonic mean of 31.4. Their density-of-states mass, with all bands and valleys, is 15.1 mₑ. At the edge's own wavevector, the next band of its spin lies 0.02 eV lower. Among the states within 0.1 eV of the edge, that vertical distance falls to zero.", "HSE06 puts the valence top at Γ, so the holes' masses may differ from these.", "The remaining notes are on the crystal's structure and ground state.", "The gap in r²SCAN+U+rVV10 may be too narrow, but a U on Mo or W can also open a gap in a crystal that is really a metal."], "on_the_method": {"known_error": "We have no test on magnets or on bands as narrow as its electrons' and holes', whose masses depend strongly on the functional and the U, and whose real carriers often hop as small polarons."}}, "run_times": {"this_property": ["r²SCAN+U+rVV10 single point with band energies, 8 runs (36 atoms, 48 k-points, spin-polarised): from 2.1 min (bands at 20 k-points) to 8.4 min (bands at 160 k-points) on 16 vCPUs, summing to 45 min.", "BoltzTraP2, band interpolation and Boltzmann transport (36 atoms, 36 bands, 257 irreducible k-points): 5 s on 4 vCPUs (AMD EPYC).", "Together these used 12 vCPU-hours."]}}